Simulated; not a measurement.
{"formula": "KLiCu2Cl4", "space_group": "I222", "property": "refractive index and optical absorption", "method": {"name": "r²SCAN+rVV10 by independent particles, moved to HSE06's gap, without excitons, local fields, phonons or spin–orbit coupling", "program": "dft", "known_error": "In our tests on 54 crystals with direct gaps over 1.2 eV, it missed the refractive index measured below the gap by 3% on average, while Abbe numbers were about a quarter too high, and absorption near the edge was often only half the measured."}, "notes": ["The onsets share the error of HSE06's gap. In our tests on 80 compounds of Cu or Ag, HSE06 missed the measured gap by 0.35 eV on average, and was usually too narrow.", "Coordinates of k are in the reciprocal axes of the conventional cell.", "The remaining notes are on the crystal's structure and ground state.", "r²SCAN binds monovalent Cu in halides too weakly against divalent Cu and the metal, by 0.3 to 0.5 eV for each Cu atom in our tests against measurement. So it makes the real CuCl, CuBr and CuI unstable, and halides with less Cu too stable.", "r²SCAN+rVV10 puts Cu's and Ag's filled d levels too high, so such a compound's gap is typically 1 to 2 eV too narrow, and can close."], "structure": {"cell": {"a": 6.387, "b": 7.233, "c": 7.816}, "sites": [["K", "2a", 0, 0, 0], ["Li", "2c", 0, 0, 0.5], ["Cu", "4j", 0, 0.5, 0.1632], ["Cl", "8k", 0.2298, 0.1762, 0.3261]], "relaxed_in": "r²SCAN+rVV10", "starting_structure": "a calculated one from the Alexandria database"}, "values": {"refractive_index_at_long_wavelengths": 1.77, "electronic_permittivity": 3.12, "refractive_index_at_589_nm": 1.8, "refractive_index_at_589_nm_by_polarisation": {"along a": 1.81, "along b": 1.8, "along c": 1.8}, "birefringence_at_long_wavelengths": 0.023, "birefringence_at_589_nm": 0.014, "abbe_number": 29, "onset_of_direct_absorption_at_1_per_μm_eV": 4.65, "onset_above_band_gap_eV": 1.1, "onset_of_direct_absorption_at_10_per_μm_eV": 4.93, "direct_absorption_at_589_nm_per_μm": 0, "efficiency_of_an_ideal_solar_cell_0.5_μm_thick_by_direct_absorption_percent": 0.0}, "ground_state": {"method": "r²SCAN+rVV10", "program": "dft", "energy_above_hull_meV_per_atom": 32, "magnetic_order": "none"}, "notes_on_the_results": {"notes": ["Every transition is moved up by 1.40 eV, which makes the least direct gap 4.57 eV, as in HSE06. The band gap in HSE06 is 3.55 eV, and without phonons nothing is absorbed between the two.", "The transition across r²SCAN+rVV10's least direct gap, at a point near k = (0, 0, 0.23), is weak: its Kane energy 2|p|²/m is 0.03 eV, as a mean over polarisations (0.00 along a, 0.00 along b and 0.09 along c). The first transition at that point whose mean Kane energy is 1 eV or more lies 2.54 eV higher.", "Some polarisation reaches 1 per μm at 4.61 eV, and at 4.73 eV all of them do, a spread of 0.12 eV. By axis, it is first reached at 4.73 eV along a, 4.71 eV along b and 4.61 eV along c.", "Up to 12 eV, the mean ε₂, smoothed by 0.1 eV, has 5 peaks, of which the lowest in energy and the most prominent are 3.4 at 5.1 eV, 3.1 at 5.8 eV, 3.3 at 9.1 eV and 4.0 at 11.5 eV."]}, "run_times": {"this_property": ["HSE06 single point with band energies (8 atoms, 4×4×4 k-mesh, bands at 1 k-point): 13 s on 16 vCPUs (Intel Xeon).", "r²SCAN+rVV10 single point with independent-particle optics (8 atoms, 96 k-points, 48-point k-mesh for the optics, 74 bands, k·p interpolation between the k-points): 43 s on 4 vCPUs (Intel Xeon).", "r²SCAN+rVV10 single point with independent-particle optics (8 atoms, 96 k-points, 1 k-point for the optics, 16 empty bands): 25 s on 4 vCPUs (Intel Xeon).", "Together these used 8.0 vCPU-minutes."]}}